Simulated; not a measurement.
{"formula": "NbMnRuSn", "space_group": "F-43m", "property": "Bader charges", "method": {"name": "r²SCAN, with Bader's analysis of the density", "program": "our DFT code", "known_error": "In our tests on over 100 crystals, our DFT code's and VASP's mean charges of an element differed by 0.01 e in the median, and by about 0.3 e at most, in perchlorates, where our DFT code's match a calculation with all the electrons."}, "notes": ["A Bader charge is not an oxidation state: in a salt it's usually smaller, and in an alloy it also counts how the atoms share the space.", "Our own script averages the atoms' charges, and gives any maximum of the density on a bond between two like atoms of a non-metal or metalloid to those atoms.", "Electrons between the atoms, as in an electride, count as an atom's unless the density has a maximum there.", "The values leave out spin–orbit coupling.", "The remaining notes are on the crystal's structure and ground state.", "r²SCAN can give a metal moments that are too large, or that the real one lacks, and can choose the wrong order."], "caution": "The crystal's structure or ground state is in some doubt; see the notes after the results.", "structure": {"cell": {"a": 6.374}, "sites": [["Nb", "4a", 0, 0, 0], ["Mn", "4c", 0.25, 0.25, 0.25], ["Ru", "4d", 0.75, 0.75, 0.75], ["Sn", "4b", 0.5, 0.5, 0.5]], "relaxed_in": "r²SCAN", "starting_structure": "a calculated one from the Open Quantum Materials Database"}, "values": {"mean_charges_e": {"Nb": 0.9, "Mn": 0.25, "Ru": -1.07, "Sn": -0.08}, "mean_basin_volumes_Å3": {"Nb": 14.8, "Mn": 12.6, "Ru": 19.0, "Sn": 18.3}}, "ground_state": {"method": "r²SCAN", "program": "our DFT code", "energy_above_hull_meV_per_atom": 83, "magnetic_order": "antiferromagnetic"}, "notes_on_the_results": {"notes": ["The remaining notes are on the crystal's structure and ground state.", "In its magnetic order, a distortion strains the crystal by up to 0.4%, which is averaged out in the structure that is given."]}, "run_times": {"this_property": ["Our DFT code, r²SCAN single point with Bader charges (8 atoms, 640 k-points, spin-polarised): 59 s on 4 vCPUs (AMD EPYC)."]}}